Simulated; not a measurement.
{"formula": "Cu3(TeO3)2Br2", "space_group": "C2/m", "property": "magnetic ordering temperature, exchange couplings and magnons", "method": {"name": "r²SCAN linear response, with a classical Monte Carlo", "program": "The DFT code and UppASD 6.0.2"}, "notes": ["The spins are turned slightly, with all the electrons free to relax, and the energy is mapped on E = −Σ J e·e over pairs of unit vectors, so a positive J favours parallel spins.", "The magnons are from linear spin-wave theory without anisotropy.", "The response leaves out the U with which the crystal was relaxed.", "The Curie–Weiss temperature is much rougher than an ordering temperature, and can have the wrong sign where couplings compete.", "A coupling's neighbours are the number of such pairs that an atom of its first site has, on average.", "An element's sites are numbered as they come in the structure.", "The values leave out spin–orbit coupling.", "The remaining notes are on the crystal's structure and ground state.", "In our tests on ten oxides and oxychlorides of divalent Cu, the gap in r²SCAN with a U missed measured ones by 0.4 eV on average, and was from 1.0 too narrow to 0.4 too wide.", "r²SCAN+U+rVV10 can choose the wrong magnetic order, or give one to a crystal that really has none."], "structure": {"cell": {"a": 9.301, "b": 6.258, "c": 8.145, "beta": 108.22}, "sites": [["Cu", "2a", 0, 0, 0], ["Cu", "4i", 0.4149, 0, 0.138], ["Te", "4i", 0.1603, 0, 0.7359], ["Br", "4i", 0.2883, 0, 0.3613], ["O", "4i", 0.3601, 0, 0.871], ["O", "8j", 0.0833, 0.1961, 0.8682]], "relaxed_in": "r²SCAN+U+rVV10 (U = 3 eV on Cu)", "starting_structure": "a measured one from the Crystallography Open Database"}, "values": {"neel_temperature_K": 73, "mean_field_temperature_K": 213, "curie_weiss_temperature_K": -188, "model_keeps_the_order": true, "magnon_bandwidth_meV": 208, "fastest_magnon_speed_km_per_s": 26, "slowest_magnon_speed_km_per_s": 4.8, "mean_spins_with_what_they_induce_μB": {"Cu1": 0.8, "Cu2": 0.89}, "chief_couplings": [{"pair": "Cu2–Cu2", "distance_Å": 3.13, "neighbours": 1, "spins": "parallel", "J_meV": 6.8}, {"pair": "Cu2–Cu2", "distance_Å": 4.47, "neighbours": 2, "spins": "opposed", "J_meV": -0.6}, {"pair": "Cu2–Cu2", "distance_Å": 6.26, "neighbours": 2, "spins": "parallel", "J_meV": -5.2}, {"pair": "Cu2–Cu2", "distance_Å": 8.08, "neighbours": 2, "spins": "opposed", "J_meV": -1.5}, {"pair": "Cu1–Cu2", "distance_Å": 3.5, "neighbours": 4, "spins": "opposed", "J_meV": -18.2}, {"pair": "Cu1–Cu2", "distance_Å": 3.67, "neighbours": 2, "spins": "parallel", "J_meV": 0.17}, {"pair": "Cu1–Cu1", "distance_Å": 6.26, "neighbours": 2, "spins": "parallel", "J_meV": 2.6}]}, "ground_state": {"method": "r²SCAN+U+rVV10", "program": "dft", "energy_above_hull_meV_per_atom": 12, "magnetic_order": "antiferromagnetic"}, "notes_on_the_results": {"notes": ["In this calculation it is an insulator.", "All of one atom's couplings add up to: Cu1 +78.7, Cu2 +37.5 meV. In such a sum each counts as positive where it favours this order. The model fades them out between 7 and 14 Å, and each sum is of the faded ones, though the chief couplings are given whole. In the model, parallel spins lie 51 meV per spin above this order, with the structure held.", "In the model this order is stable against every small turn, so no spiral, canting or other order lies lower.", "The response is on a k-mesh of 48 points, with a smearing of 0.05 eV.", "With the same couplings, quantum spins that all had one S would have mean-field and Curie–Weiss temperatures (S + 1)/S times as large as these classical ones. But the model's moments differ in size, and if the real spins do too, no such factor holds.", "On Cu, r²SCAN's magnons are probably too high, as Sr₂CuO₂Cl₂'s are by nearly half."]}, "run_times": {"this_property": ["r²SCAN single point (26 atoms, 36 k-points, spin-polarised, light settings): 22 s on 16 vCPUs (AMD EPYC).", "r²SCAN single point with exchange couplings (26 atoms, 48 k-points, spin-polarised): 2.4 min on 16 vCPUs (Intel Xeon).", "UppASD, classical Heisenberg Monte Carlo temperature scan with the model's ground state and spin waves (6 spins and 436 couplings per cell, supercells of some thousands of spins): 96 s on 2 vCPUs (AMD EPYC).", "Together these used 48 vCPU-minutes."]}}